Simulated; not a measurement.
{"formula": "HfTaMnFe", "space_group": "F-43m", "property": "optical response and colour of a metal", "method": {"name": "r²SCAN", "program": "dft", "known_error": "In our tests on 21 metals, its reflectance near 633 nm missed the measured one by 4 percentage points in the median, but by 19 to 28 in copper, TiN and AuAl₂, and in an earlier test by 38 in VN."}, "notes": ["The spectrum is that of independent particles, without local fields or spin–orbit coupling. The free electrons' damping isn't calculated, but taken as 0.1 eV. The transitions between bands are smeared by 0.1 eV, and their lifetimes, which would smooth peaks and dips, are left out.", "A reflectance is a flat surface's at normal incidence, and the colour is that of its mirror reflection in daylight. They and ε are means over polarisations. The film is free-standing and has that mean ε, and the sunlight is AM1.5G. The sphere is far smaller than the wavelength, and a value for a range is a mean over photon energy.", "The lowest plasmon is taken as the first energy at which ε₁ rises through zero with an ε₂ under 2, or under 5 if that zero is sharp. The strongest peak of energy loss can lie far higher. Over 8 eV ε₁ often grazes zero, so the plasmon can be many eV wide, and another zero could have counted. Its energy hasn't been tested against measurement.", "The remaining notes are on the crystal's structure and ground state.", "r²SCAN puts the magnetic metals Cr, Fe and Co too low in energy beside many of their compounds, so one that has been made can seem unstable, most of all where that element is among its competing phases."], "structure": {"cell": {"a": 6.162}, "sites": [["Hf", "4a", 0, 0, 0], ["Ta", "4b", 0.5, 0.5, 0.5], ["Mn", "4c", 0.25, 0.25, 0.25], ["Fe", "4d", 0.75, 0.75, 0.75]], "relaxed_in": "r²SCAN", "starting_structure": "a calculated one from the Alexandria database"}, "values": {"unscreened_plasma_energy_of_free_electrons_eV": 3.02, "lowest_plasmon_eV": 20.67, "interband_onset_eV": null, "reflectance_percent": {"450 nm": 56, "550 nm": 55, "633 nm": 53, "650 nm": 52}, "permittivity_at_633_nm": {"ε1": 17, "ε2": 25}, "interband_ε2": {"0.5 eV": 45, "0.75 eV": 23, "1 eV": 19, "1.25 eV": 19, "1.5 eV": 25, "2 eV": 25, "3 eV": 29, "5 eV": 12}, "colour_CIELAB": {"L*": 79, "a*": -2, "b*": -1, "C*": 2}, "sunlight_absorbed_by_an_opaque_piece_percent": 46, "daylight_through_a_10_nm_film_percent": 14, "absorption_of_a_small_sphere_in_water_um2_per_um3": {"400 to 700 nm": 7.4, "700 to 1350 nm": 3.3}, "mean_interband_ε2_from_800_to_2500_nm": 23}, "ground_state": {"method": "r²SCAN", "program": "dft", "energy_above_hull_meV_per_atom": 95, "magnetic_order": "none"}, "notes_on_the_results": {"notes": ["The mean ε₁ first rises through zero at 0.72 eV, but with an ε₂ of 25 that is too damped to count as a plasmon. The lowest zero that is sharp, or has little loss, is the plasmon at 20.67 eV.", "Up to 8 eV, the mean ε₂ of the transitions between bands has local peaks of 31 at 2.4 eV and 16 at 6.0 eV. It is already over 1 at 0.3 eV, the lowest energy that is looked at, so no onset is given. A clear window, in which it stays under 1 just above the plasmon, is looked for only where the plasmon lies under 5 eV.", "Between 0.5 and 5 eV, a small sphere of it in water absorbs with its most prominent peak at 4.52 eV, where its cross-section for each volume is 40 μm² per μm³ and ε is −2.1 + 12i. The sphere's plasmon needs ε₁ near −3.5 and a small ε₂.", "The remaining notes are on the crystal's structure and ground state.", "Spin–orbit coupling takes the ground state's density of states at the Fermi level from 0.21 to 0.13 per eV per atom."]}, "run_times": {"this_property": ["r²SCAN single point with independent-particle optics (4 atoms, 1,024 k-points, 74 bands, k·p interpolation between the k-points): 66 s on 4 vCPUs (Intel Xeon)."]}}